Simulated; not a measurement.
{"formula": "SrRh2H7", "space_group": "Cmmm", "property": "orbital make-up of the electronic states", "method": {"name": "r²SCAN, with Löwdin's projections of the states", "program": "our DFT code", "known_error": "In our tests on 61 crystals, our DFT code and VASP agreed within 0.05 eV on a centre and 1 point on a share nine times in ten, but another choice of orbitals often changes a share by 10 to 60% of itself, and typically moves a centre by 0.1 eV, or by 0.3 for an early metal's d and 0.7 for a metal's p."}, "notes": ["Our DFT code projects the states on free atoms' orbitals, made orthogonal by Löwdin's method, and our own script averages over energy, so counts and shares are approximate.", "A shell's centre is the mean energy of the middle 80% of its filled states, over all its element's atoms, and its marks are the means around their 10% and 90% points. Its count includes its share of the bonds, so a formally empty shell has one too.", "Energies are from the Fermi level, and states are counted down to −12 eV. A shell may have gaps between its marks, so its centre is a mean and needn't be a level. Weight in a distant band can pull a mark far out, and the centre too.", "Densities of states are of both spins, and are converged to about 5%, except beside narrow peaks and in dips. Those at the Fermi level are averaged over about 0.1 eV, so beside a steep edge they take in its tail.", "The rest of the states lies in shells that aren't named, such as most elements' outer s, or in no orbital, as between the atoms. Most metals' empty p shells aren't projected on, so their neighbours' counts and shares take in part of that weight.", "The empty d shell of Sr is projected on for the shares, and not for the counts.", "The d shell of Sr is wide enough to take in part of the neighbours' states, so its weight at the Fermi level can be too high."], "values": {"filled_shells": {"Rh 4d": {"electrons_per_atom": 8.4, "centre_eV": -3.17, "lower_mark_eV": -6.5, "upper_mark_eV": -1.4}, "H 1s": {"electrons_per_atom": 1.2, "centre_eV": -5.93, "lower_mark_eV": -8.3, "upper_mark_eV": -2.9}}, "states_at_the_fermi_level_per_eV_per_atom": 0.075, "mean_states_per_eV_per_atom_in_ranges_from_the_fermi_level": {"−1.5 to 0 eV": 0.15, "−0.3 to 0 eV": 0.079, "0 to 0.3 eV": 0.076, "0 to 1.5 eV": 0.13}, "shares_at_the_fermi_level_percent": {"Rh 4d": 58, "H 1s": 27, "Sr 4d": 10, "the rest": 5}, "states_at_the_fermi_level_per_eV_per_atom_of_its_element": {"Sr 4d": 0.073, "Rh 4d": 0.22, "H 1s": 0.029}}, "structure": {"cell": {"a": 5.328, "b": 9.214, "c": 3.593}, "sites": [["Sr", "2a", 0, 0, 0], ["Rh", "4j", 0, 0.3142, 0.5], ["H", "2c", 0.5, 0, 0.5], ["H", "4i", 0, 0.3185, 0], ["H", "8q", 0.1843, 0.154, 0.5]], "relaxed_in": "r²SCAN", "starting_structure": "a calculated one from the Open Quantum Materials Database"}, "ground_state": {"method": "r²SCAN", "program": "our DFT code", "energy_above_hull_meV_per_atom": 14, "magnetic_order": "none"}, "notes_on_the_results": {"notes": ["Within 1.5 eV of the Fermi level the density of states, per eV and atom and averaged over about 0.1 eV, is highest (0.44) at the lower end of that range. Within 1.5 eV of the Fermi level it is lowest (0.075) at +0.05 eV."]}, "run_times": {"this_property": ["Our DFT code, r²SCAN single point with density of states, 2 runs (10 atoms, 640 k-points, 3,528-point k-mesh for the density of states): 6 to 12 s each on 16 vCPUs.", "Of these, the runs added for the analysis of the shells (methods run: r²SCAN) used 3.2 vCPU-minutes.", "Of these, the runs added for the analysis of the Fermi level (methods run: r²SCAN) used 96 vCPU-seconds.", "A calculation may also rest on runs that weren't added for it."]}}